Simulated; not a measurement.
{"formula": "MgZnSn2As4", "space_group": "I-4", "property": "Seebeck coefficient against doping and temperature", "of": {"carriers": "electrons"}, "method": {"name": "Boltzmann equation at a constant relaxation time, on r²SCAN's bands with spin–orbit coupling and without rVV10", "program": "The DFT code and BoltzTraP2 26.3.1", "known_error": "In our tests on 18 doped crystals with gaps under 1 eV in r²SCAN, it missed 76 measured coefficients by 24 μV/K in the median, and nine in ten by under 100."}, "notes": ["BoltzTraP2 interpolated the bands from 203 k-points that symmetry leaves distinct, and misses further points near the edges by about 1 meV.", "The undoped values hang on the gap, and the coefficient above all on the assumption that electrons and holes have the same relaxation time. At 300 and 600 K they hold only for a perfect crystal, since a real one's defects can outnumber so few carriers. At 300 K the coefficient can be tens of μV/K off, since the sums count no state over 18 kT from the Fermi level.", "Each mass is that of one parabolic band with as many electrons and the same conductivity or Seebeck coefficient. Those are of the electrons alone, and count the undoped crystal's own among them.", "The values without an axis are for grains of all orientations side by side.", "While one sign of carrier conducts, the coefficient depends on how the relaxation time changes with energy, and not on its length. The second set of values has scattering in proportion to the density of states, which in doped crystals missed measurements by more, nearly always falling short, and sometimes had the wrong sign.", "Doping only moves the Fermi level in the static crystal's bands, which is crude at 10²¹ per cm³. Phonon drag and polarons are left out, and whether the crystal can be so doped or so heated isn't calculated."], "caution": "Some of these results are doubtful; see the notes after them.", "values": {"net_doping_per_cm3": [1e+18, 1e+19, 1e+20, 1e+21], "seebeck_coefficient_microvolt_per_K": {"300 K": [-148, -48, -52, null], "600 K": [-240, -108, -94, null], "900 K": [-292, -182, -134, null]}, "seebeck_coefficient_with_scattering_by_density_of_states_microvolt_per_K": {"300 K": [-94, -10, 10, null], "600 K": [-167, -27, 43, null], "900 K": [-216, -62, 40, null]}, "seebeck_coefficient_by_axis_microvolt_per_K": {"a": {"300 K": [-148, -48, -54, null], "600 K": [-241, -110, -99, null], "900 K": [-296, -187, -141, null]}, "c": {"300 K": [-147, -47, -46, null], "600 K": [-238, -104, -83, null], "900 K": [-284, -171, -116, null]}}, "conductivity_over_relaxation_time_1e18_per_ohm_m_s": {"300 K": [0.4, 2.8, 14, null], "600 K": [0.34, 2.5, 13, null], "900 K": [0.31, 2.1, 12, null]}, "conductivity_over_relaxation_time_by_axis_1e18_per_ohm_m_s": {"a": {"300 K": [0.4, 2.8, 14, null], "600 K": [0.34, 2.6, 14, null], "900 K": [0.32, 2.2, 13, null]}, "c": {"300 K": [0.4, 2.7, 12, null], "600 K": [0.34, 2.5, 11, null], "900 K": [0.3, 2.0, 10, null]}}, "undoped_seebeck_coefficient_microvolt_per_K": {"300 K": -749, "600 K": -355, "900 K": -229}, "undoped_seebeck_coefficient_with_scattering_by_density_of_states_microvolt_per_K": {"300 K": -944, "600 K": -456, "900 K": -294}, "undoped_seebeck_coefficient_by_axis_microvolt_per_K": {"a": {"300 K": -752, "600 K": -358, "900 K": -234}, "c": {"300 K": -742, "600 K": -349, "900 K": -217}}, "undoped_conductivity_over_relaxation_time_1e18_per_ohm_m_s": {"300 K": 1.6e-05, "600 K": 0.012, "900 K": 0.14}, "undoped_conductivity_over_relaxation_time_by_axis_1e18_per_ohm_m_s": {"a": {"300 K": 1.6e-05, "600 K": 0.012, "900 K": 0.14}, "c": {"300 K": 1.5e-05, "600 K": 0.012, "900 K": 0.13}}, "undoped_carriers_of_each_sign_per_cm3": {"300 K": 31000000000000.0, "600 K": 2.9e+16, "900 K": 4.3e+17}, "fermi_level_above_the_conduction_band_bottom_eV": {"300 K": [0.05, 0.22, 0.47, null], "600 K": [0.0, 0.19, 0.45, null], "900 K": [-0.06, 0.14, 0.41, null]}, "conductivity_mass_in_electron_masses": {"300 K": [0.07, 0.1, 0.21, null], "600 K": [0.083, 0.11, 0.22, null], "900 K": [0.11, 0.13, 0.23, null]}, "seebeck_mass_in_electron_masses": {"300 K": [0.06, 0.075, 0.38, null], "600 K": [0.068, 0.091, 0.36, null], "900 K": [0.093, 0.13, 0.38, null]}, "highest_power_factor_over_relaxation_time_1e10_W_per_m_K2_s": {"300 K": 3.7, "600 K": 13, "900 K": 27}, "doping_at_that_power_factor_per_cm3": {"300 K": 1e+20, "600 K": 1e+20, "900 K": 2e+20}, "seebeck_coefficient_at_that_power_factor_microvolt_per_K": {"300 K": -48, "600 K": -87, "900 K": -119}, "with_a_coefficient_of_at_least_100_microvolt_per_K": {"highest_power_factor_over_relaxation_time_1e10_W_per_m_K2_s": {"300 K": 0.88, "600 K": 3.3}, "doping_at_that_power_factor_per_cm3": {"300 K": 1e+18, "600 K": 1e+19}, "seebeck_coefficient_at_that_power_factor_microvolt_per_K": {"300 K": -138, "600 K": -100}}, "gap_of_these_bands_eV": 0.57}, "structure": {"cell": {"a": 5.942, "c": 11.848}, "sites": [["Mg", "2a", 0, 0, 0], ["Zn", "2c", 0, 0.5, 0.25], ["Sn", "2b", 0, 0, 0.5], ["Sn", "2d", 0, 0.5, 0.75], ["As", "8g", 0.2376, 0.2593, 0.1288]], "relaxed_in": "r²SCAN+rVV10", "starting_structure": "a calculated one from the Open Quantum Materials Database"}, "ground_state": {"method": "r²SCAN+rVV10", "program": "dft", "energy_above_hull_meV_per_atom": 8, "magnetic_order": "none"}, "notes_on_the_results": {"notes": ["The undoped crystal's own electrons and holes change the coefficient by 10 μV/K or more up to 10¹⁸ per cm³ at 900 K, and the second set's often at heavier doping and lower temperature too. Those values hang on the gap, and on giving electrons and holes the same relaxation time. r²SCAN usually makes a gap too narrow. HSE06 gives these bands a gap of 0.93 eV.", "The bands have a gap of 0.57 eV, against a gap of 0.65 eV without spin–orbit coupling.", "Within 0.3 eV of their bottom, the conduction bands have minima at Γ (one valley).", "A null Seebeck coefficient at one doping is where the Fermi level would lie over 0.5 eV beyond the gap, which wasn't calculated.", "The highest power factor is sought among the dopings of 10¹⁷ to 10²¹ per cm³ that give the coefficient the carriers' own sign, and leave the Fermi level within 0.5 eV of the gap. At 300, 600 and 900 K it is still rising at one of those limits. At 300 and 600 K its coefficient is under 100 μV/K in size, so the carriers' own conduction of heat would leave a poor thermoelectric.", "The remaining notes are on the crystal's structure and ground state.", "At its size, the gap in r²SCAN+rVV10 is typically 20 to 40% too narrow, by our tests, and can be under half the real one."]}, "run_times": {"this_property": ["r²SCAN single point, 2 runs (8 atoms): 8 s (4×4×4 k-mesh) and 13 s (200 k-points) on 4 vCPUs.", "r²SCAN single point with band energies, 2 runs (8 atoms, 128 k-points): 11 s (bands at 3 k-points) and 29 s (bands at 97 k-points) on 4 vCPUs (AMD EPYC).", "r²SCAN+SOC single point with band energies, 4 runs (8 atoms, 5×5×5 k-mesh): from 19 s (bands at 21 k-points) to 39 s (bands at 89 k-points) on 16 vCPUs (AMD EPYC), summing to 1.9 min.", "BoltzTraP2, band interpolation and Boltzmann transport (8 atoms, 16 bands, 203 irreducible k-points): 15 s on 4 vCPUs (AMD EPYC).", "BoltzTraP2, band interpolation and search for valleys (8 atoms, 16 bands, 203 irreducible k-points): 11 s on 4 vCPUs (AMD EPYC).", "Together these used 37 vCPU-minutes."]}}